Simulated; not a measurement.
{"formula": "Ca8PtN4", "space_group": "F-43m", "property": "piezoelectric response", "method": {"name": "r²SCAN, from the Berry phases and stresses of strained cells, the Born charges and the vibrations at Γ, at 0 K", "program": "dft", "known_error": "In our tests of r²SCAN on three crystals like wurtzite, d₃₃ was 2 to 20% from the measured one, and a soft crystal's coefficients, or those whose electrons' and atoms' parts largely cancel, can be much further off."}, "notes": ["The coefficients are the independent ones of one domain, in Voigt's notation, with x along a and y in the plane of a and b. e is for a held strain, and d for a free crystal. Both change sign in the inverted crystal.", "The values leave out spin–orbit coupling.", "The remaining notes are on the crystal's structure and ground state.", "With spin–orbit coupling a gap in r²SCAN is usually too narrow, so it needn't be nearer the real one than the gap without."], "structure": {"cell": {"a": 10.546}, "sites": [["Ca", "16e", 0.1454, 0.1454, 0.1454], ["Ca", "16e", 0.608, 0.608, 0.608], ["Pt", "4a", 0, 0, 0], ["N", "16e", 0.3765, 0.3765, 0.3765]], "relaxed_in": "r²SCAN", "starting_structure": "a calculated one from the Alexandria database"}, "values": {"largest_longitudinal_e_C_per_m2": 0.39, "largest_longitudinal_d_pC_per_N": 11.2, "largest_shear_d_pC_per_N": 19.4, "size_of_hydrostatic_d_pC_per_N": 0.0, "largest_longitudinal_g_mV_m_per_N": 63.4, "largest_thickness_coupling_k2_percent": 1.2, "largest_shear_thickness_coupling_k2_percent": 3.7, "largest_clamped_film_e31f_C_per_m2": 0.41, "largest_harvesting_figure_GPa": 0.96, "e_C_per_m2": {"e14": -0.34}, "d_pC_per_N": {"d14": -19.4}, "elastic_constants_GPa": {"C11": 61.6, "C12": 49.0, "C44": 17.4}}, "ground_state": {"method": "r²SCAN", "program": "dft", "energy_above_hull_meV_per_atom": 88, "magnetic_order": "none"}, "notes_on_the_results": {"notes": ["The longitudinal e is largest in size along [111], at −0.39 C/m². Of that, +0.14 comes from the electrons with the atoms held, and −0.53 from the atoms' shifts, to which the vibration at 63 cm⁻¹ (58% Pt and 37% Ca, by kinetic energy) gives −0.48.", "A plate's most nearly longitudinal thickness vibration has a coupling k² of up to 1.2%, with the plate's normal along [111]. Along it, the static permittivity with the cell held is 19.2, and the stiffness against stretching is 76 GPa. A shear thickness vibration's k² is up to 3.7%, with the normal along [110]. Its motion is along (x, y, z) = (0.00, 0.00, 1.00), with an e of 0.34 C/m² in size and a stiffness at zero field of 17.4 GPa. The static permittivity along that normal is 19.2.", "In a film that its substrate holds in the plane, the transverse coefficient e₃₁,f, which is the charge on its faces for a stretch in the plane, is up to 0.41 C/m² in size, with the film's normal along [111]. With that normal, e₃₁,f is +0.41 C/m² for any stretch in the plane. Of the +0.41, −0.15 comes from the electrons with the atoms held, and +0.56 from the atoms' shifts, to which the vibration at 63 cm⁻¹ (58% Pt and 37% Ca, by kinetic energy) gives +0.50. The harvesting figure e₃₁,f²/ε is up to 0.96 GPa, with the normal along [111], where the film's relative permittivity is 19.5.", "In size, the largest longitudinal d is 11.2 pC/N, along [111]. The largest voltage coefficient g of a plate with electrodes on its faces, which is d over the free crystal's permittivity, both along its normal, is 63.4 mV m/N, along [111]. The largest shear coefficient of any cut is 19.4 pC/N in size, with the field along [001], and the shear in the plane normal to the field. The crystal isn't polar, so an equal pressure on all sides gives no polarisation.", "The remaining notes are on the crystal's structure and ground state.", "At its size, the gap in r²SCAN is typically 20 to 40% too narrow, by our tests, and can be under half the real one."]}, "run_times": {"this_property": ["r²SCAN DFPT Γ-point phonons, permittivity and Born charges with their ground state (13 atoms, 5×5×5 k-mesh, further k-points of its own for the field's response): 58 s on 16 vCPUs (Intel Xeon).", "r²SCAN single point with Berry-phase polarisation, 3 runs (13 atoms, 6×6×6 k-mesh): 21 to 63 s each on 4 vCPUs (Intel Xeon), summing to 2.2 min.", "Together these used 24 vCPU-minutes."]}}